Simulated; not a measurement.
{"formula": "ErPO4", "space_group": "I4_1/amd", "property": "relaxed structure and ground state", "method": {"name": "r²SCAN+D4", "program": "our DFT code", "in_general": "The crystal is relaxed with density functional theory in our DFT code, a plane-wave PAW code, using r²SCAN+D4, with spin. That is r²SCAN, a meta-GGA functional, with the D4 correction for dispersion forces. DFT starts from a learned potential's guess (PET-MAD or PET-OMat) where that lies near the starting structure, and from the starting structure too where the guess goes far. A few collinear magnetic orders are tried wherever a moment survives, and the relaxation keeps the starting symmetry unless such an order lowers it. All this is at 0 K, for perfectly ordered crystals, without zero-point energy, spin–orbit coupling or a Hubbard U. D4 adds an attraction between pairs of atoms, whose strength goes by their elements, their numbers of neighbours and their estimated charges, and a term for triples. For many elements the pairs' strength can change abruptly with the number of neighbours, which put steps of up to 40 meV per atom in the energies of their measured crystals as we scaled the cells. Such steps turned up with Be, Na, Mg, K, Ca, Cr, Mn, Fe, Co, Ni, Rb, Sr, Tc, Ru, Pd, In, Sn, Cs, Ba, Eu, Re, Os, Tl and Pb, though seldom with some of them. Smaller ones, of up to about 7 meV per atom, also turned up with some of the other elements, most often Mo and W.", "caveats": ["Holding 4f in the core leaves false steps in formation energy. Beyond La's own error against measurement, our sesquioxides in plain r²SCAN are bound too weakly by 0.4 eV for each Pr, 0.25 for Nd and 0.1 for Sm, and too strongly by up to 0.1 for Tb to Er and 0.2 for Tm.", "The steps are smaller in alloys. The energy above competing phases mostly cancels these steps. A frozen 4f shell overstates the lanthanides' contraction. In our r²SCAN tests against measured cells, insulators' volumes were typically 2% too large with Pr or Nd and 1 to 2% too small with Dy to Tm, against 0.5% too large with Y, La or Lu.", "Our PAW files hold the 4f electrons of Er in the core, as those of a trivalent ion, so its 4f moments and levels are left out unless a method treats that shell by name."]}, "notes": ["Er is calculated as trivalent, with its 4f electrons held in the core, so their moment and levels are left out. Its PAW file is pslibrary's, regenerated by Quantum ESPRESSO 7.5's atomic code with an added f projector that was set by agreement with VASP.", "Holding 4f in the core leaves false steps in formation energy. Beyond La's own error against measurement, our sesquioxides in plain r²SCAN are bound too weakly by 0.4 eV for each Pr, 0.25 for Nd and 0.1 for Sm, and too strongly by up to 0.1 for Tb to Er and 0.2 for Tm. Gd's and Lu's, with 4f in the valence, are 0.15 and 0.2 too weak on that scale. The steps are smaller in alloys. The energy above competing phases mostly cancels these steps. A frozen 4f shell overstates the lanthanides' contraction. In our r²SCAN tests against measured cells, insulators' volumes were typically 2% too large with Pr or Nd and 1 to 2% too small with Dy to Tm, against 0.5% too large with Y, La or Lu."], "structure": {"origin_choice": 2, "cell": {"a": 6.815, "c": 5.963}, "sites": [["Er", "4a", 0, 0.75, 0.125], ["P", "4b", 0, 0.25, 0.375], ["O", "16h", 0, 0.0737, 0.2137]], "relaxed_in": "r²SCAN+D4", "starting_structure": "a measured one from the Crystallography Open Database", "before_relaxation": {"space_group": "I4_1/amd", "origin_choice": 2, "cell": {"a": 6.851, "c": 5.997}, "sites": [["Er", "4a", 0, 0.75, 0.125], ["P", "4b", 0, 0.25, 0.375], ["O", "16h", 0, 0.0743, 0.216]]}}, "values": {"volume_Å3_per_atom": 11.54, "density_g_per_cm3": 6.29, "band_gap_eV": 7.0, "least_direct_gap_eV": 7.0, "magnetic_order_without_4f_moments": "none"}, "measured": ["Measured at an unlisted temperature: a = 6.851 Å and c = 5.997 Å (Ni et al., American Mineralogist 80, 21, 1995; COD 9001658). The relaxed volume is 1.6% smaller. In the measured cell, the relaxed fractional coordinates put every atom within 0.02 Å of its measured place."], "notes_on_the_results": {"notes": ["Relaxed ErPO₄: space group I4_1/amd, 12 atoms in the primitive cell, 11.54 Å³ per atom, 6.29 g/cm³", "Neighbours: Er has 8 O (4 at 2.27 and 4 at 2.35 Å) [distorted ErO₈ triangular dodecahedron]. P has 4 O at 1.54 Å. O has 1 P at 1.54 Å and 2 Er at 2.27 and 2.35 Å. The shortest Er–Er distance is 3.72 Å.", "Formation energy: −3.386 eV per atom, from hcp Er (space group P6_3/mmc; taken without spin, though weak 5d moments would lower it by about 20 meV per atom), black P (space group Cmce; measured enthalpies usually start from red P or else from white P, which lies higher) and O₂ molecules.", "Magnetism: no moments survive from a start with parallel spins. Er's 4f moment is left out, since its 4f electrons are held in the core.", "Band gap (r²SCAN+D4): 7.00 eV, direct, at Γ."]}, "run_times": {"this_calculation": ["Our DFT code, r²SCAN+D4 single point, 2 runs (12 atoms): 7 s (256 k-points) and 8 s (4×4×4 k-mesh, spin-polarised) on 4 vCPUs (Intel Xeon).", "Our DFT code, r²SCAN+D4 relaxation (12 atoms, 4×4×4 k-mesh, 5 steps): 8 s on 4 vCPUs (Intel Xeon).", "Our DFT code, r²SCAN+D4 single point with band energies, 2 runs (12 atoms, 4×4×4 k-mesh): 7 s (bands at 10 k-points) and 12 s (bands at 50 k-points) on 4 vCPUs (Intel Xeon).", "Together these used 2.8 vCPU-minutes."]}}